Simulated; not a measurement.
{"formula": "Ni3RuPt12", "space_group": "P4/mmm", "property": "Bader charges", "method": {"name": "r²SCAN, with Bader's analysis of the density", "program": "our DFT code", "known_error": "In our tests on over 100 crystals, our DFT code's and VASP's mean charges of an element differed by 0.01 e in the median, and by about 0.3 e at most, in perchlorates, where our DFT code's match a calculation with all the electrons."}, "notes": ["A Bader charge is not an oxidation state: in a salt it's usually smaller, and in an alloy it also counts how the atoms share the space.", "Our own script averages the atoms' charges, and gives any maximum of the density on a bond between two like atoms of a non-metal or metalloid to those atoms.", "Electrons between the atoms, as in an electride, count as an atom's unless the density has a maximum there.", "The values leave out spin–orbit coupling.", "The remaining notes are on the crystal's structure and ground state.", "The magnetic orders were compared without spin–orbit coupling, which is strong on Ru, and can change which is lowest.", "r²SCAN can give a metal moments that are too large, or that the real one lacks, and can choose the wrong order."], "values": {"mean_charges_e": {"Ni": 0.54, "Ru": 0.59, "Pt": -0.18}, "mean_basin_volumes_Å3": {"Ni": 9.9, "Ru": 13.0, "Pt": 15.8}}, "structure": {"cell": {"a": 3.87, "c": 15.498}, "sites": [["Ni", "1a", 0, 0, 0], ["Ni", "2g", 0, 0, 0.2462], ["Ru", "1b", 0, 0, 0.5], ["Pt", "1c", 0.5, 0.5, 0], ["Pt", "1d", 0.5, 0.5, 0.5], ["Pt", "2h", 0.5, 0.5, 0.2475], ["Pt", "4i", 0, 0.5, 0.1233], ["Pt", "4i", 0, 0.5, 0.3718]], "relaxed_in": "r²SCAN", "starting_structure": "a calculated one from the Alexandria database"}, "ground_state": {"method": "r²SCAN", "program": "our DFT code", "energy_above_hull_meV_per_atom": 28, "magnetic_order": "ferromagnetic"}, "run_times": {"this_property": ["Our DFT code, r²SCAN single point with Bader charges (16 atoms, 864 k-points, spin-polarised): 2.8 min on 16 vCPUs (Intel Xeon)."]}}